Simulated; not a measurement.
{"formula": "Pt6ZnGa", "space_group": "P4/mmm", "property": "plasma frequency and Fermi velocity", "method": {"name": "r²SCAN", "program": "The DFT code and BoltzTraP2 26.3.1", "known_error": "In our tests on 28 metals, its plasma frequencies missed the measured ones by 13% in the median and were mostly too high, most of all in the magnets Fe and FeSn, at 1.7 and 2.6 times the measured."}, "notes": ["BoltzTraP2 interpolated the bands from 405 irreducible k-points. The sums over the Fermi surface are at 300 K, without spin–orbit coupling. The plasma frequency is Drude's, unscreened. All electrons are taken to have one mean free path λ, which isn't calculated. Correlations that make electrons heavier are left out."], "structure": {"cell": {"a": 3.902, "c": 7.801}, "sites": [["Pt", "1a", 0, 0, 0], ["Pt", "1b", 0, 0, 0.5], ["Pt", "4i", 0, 0.5, 0.25], ["Zn", "1c", 0.5, 0.5, 0], ["Ga", "1d", 0.5, 0.5, 0.5]], "relaxed_in": "r²SCAN", "starting_structure": "a calculated one from the Alexandria database"}, "values": {"plasma_frequency_eV": 5.47, "rms_fermi_velocity_1e5_m_per_s": 4.73, "resistivity_times_mean_free_path_1e-16_ohm_m2": 8.43, "lowest_plasma_frequency_eV": 5.35, "highest_plasma_frequency_eV": 5.53, "resistivity_times_mean_free_path_along_best_axis_1e-16_ohm_m2": 8.23, "resistivity_times_mean_free_path_along_worst_axis_1e-16_ohm_m2": 8.84}, "ground_state": {"method": "r²SCAN", "program": "dft", "energy_above_hull_meV_per_atom": 15, "magnetic_order": "none"}, "notes_on_the_results": {"notes": ["The plasma frequency is 5.53 eV in the ab plane and 5.35 along c, with a root mean square of 5.47. On their own k-mesh, these sums have 0.76 states per eV and atom at the Fermi level.", "The resistivity times λ is 8.23 × 10⁻¹⁶ Ω m² in the ab plane and 8.84 along c, with a harmonic mean of 8.43."]}, "run_times": {"this_property": ["r²SCAN single point with band energies, 2 runs (8 atoms, 384 k-points): 13 s (bands at 72 k-points) and 15 s (bands at 175 k-points) on 4 vCPUs (AMD EPYC).", "r²SCAN single point with band energies, 3 runs (8 atoms, 384 k-points): from 10 s (bands at 405 k-points) to 13 s (bands at 320 k-points) on 16 vCPUs (AMD EPYC), summing to 33 s.", "BoltzTraP2, band interpolation and Boltzmann transport, 3 runs (8 atoms, 8 bands): from 6 s (72 irreducible k-points) to 7 s (405 irreducible k-points) on 4 vCPUs (Intel Xeon), summing to 20 s.", "Together these used 12 vCPU-minutes."]}}